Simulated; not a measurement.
{"formula": "HfTi5Mn4", "space_group": "P4/mmm", "property": "magnetocrystalline anisotropy and orbital moments", "method": {"name": "r²SCAN with spin–orbit coupling, in the projected form, by second variation, summed by tetrahedra", "program": "dft", "known_error": "On 20 ferromagnetic metals in our tests, given their measured structures and orders, it had the measured easy direction for 16 and the anisotropy constant within a factor of two for 10, but another order can reverse its sign. r²SCAN has no unique form for spins that can tilt. On 60 random magnets with small cells, in the DFT code but with smearing, older PAW data and coarser k-meshes, the spin–orbit part in its multicollinear form, which we trust less, differed from the projected form's by a median of 21%, and had the other sign for 6. In the projected form, second variation came within 10% of self-consistent runs for 56 of the 58 of those that had both."}, "notes": ["With so heavy an element, second variation can be a third off a self-consistent result.", "The anisotropy is for 0 K, and includes the dipolar energy. We haven't tested the orbital moments against measurements.", "An element's sites are numbered as they come in the structure.", "The remaining notes are on the crystal's structure and ground state.", "r²SCAN can give a metal moments that are too large, or that the real one lacks, and can choose the wrong order."], "caution": "The crystal's structure or ground state is in some doubt; see the notes after the results.", "structure": {"cell": {"a": 3.041, "c": 16.152}, "sites": [["Hf", "1a", 0, 0, 0], ["Ti", "1d", 0.5, 0.5, 0.5], ["Ti", "2h", 0.5, 0.5, 0.1314], ["Ti", "2h", 0.5, 0.5, 0.3098], ["Mn", "2g", 0, 0, 0.2191], ["Mn", "2g", 0, 0, 0.4069]], "relaxed_in": "r²SCAN", "starting_structure": "a calculated one from the Alexandria database"}, "values": {"anisotropy_constant_MJ_per_m3": -1.3, "anisotropy_energy_meV_per_magnetic_atom": -0.3, "easy_plane_at_right_angles_to": "c", "direction_is_clear_of_the_k_point_error": true, "field_that_turns_it_out_of_the_plane_T": 13, "spin_magnetisation_T": 0.24, "orbital_moments_μB": {"spins along c": {"Hf": -0.03, "Ti1": -0.01, "Ti2": -0.007, "Ti3": -0.01, "Mn1": 0.009, "Mn2": 0.01}, "spins along a": {"Hf": -0.017, "Ti1": -0.009, "Ti2": -0.018, "Ti3": -0.011, "Mn1": 0.015, "Mn2": 0.01}}}, "ground_state": {"method": "r²SCAN", "program": "dft", "energy_above_hull_meV_per_atom": 44, "magnetic_order": "ferrimagnetic", "kind_of_order_is_decided_in_this_method": false}, "notes_on_the_results": {"notes": ["Spin–orbit coupling is added to the collinear state by second variation. In r²SCAN the spin moments within atomic spheres are Hf 0.13, Ti1 −0.92, Ti2 −0.44, Ti3 −0.77, Mn1 1.41, Mn2 2.39 μB. The magnetic atoms are taken to be those of Mn1 and Mn2.", "The spins lie in the plane at right angles to c. Along c they cost 0.302 meV per magnetic atom more, so K = −1.30 MJ/m³, to within about 0.06 from the k-points and how they are summed.", "In meV per magnetic atom, the energy along a less that along c is made of −0.269 from spin–orbit coupling in second variation with smearing, −0.028 from removing the smearing and −0.005 from the dipolar fields between the atoms (without a sample's shape). Half the change in each element's spin–orbit energy is Hf −0.249, Ti +0.004, Mn +0.009. That splits what two elements cause together equally between them, and would add up to the first part if second order were exact.", "Orbital moments are means over a site's atoms, projected on orthogonalised (Löwdin) atomic orbitals, in second variation, and positive where parallel to the atom's spin.", "As a magnet it has no easy axis, and so no magnetic hardness.", "The dipolar part is summed over the spin density of the run without spin–orbit coupling. It leaves out each atom's field on itself, taking an atom to be all the points that lie nearest to it.", "In its projected form, r²SCAN sees the spin density only along the direction that is being tested, so a tilt of the spins away from that direction has no exchange field.", "The finest k-mesh has 7,776 points. The directions' energies are summed on it by tetrahedra, which have no smearing but converge more slowly with the k-mesh. The density, the spin and orbital moments and the elements' shares have a Gaussian smearing of 0.1 eV. The PAW data and the cutoff, of 528 eV, are the defaults of the DFT code.", "The remaining notes are on the crystal's structure and ground state.", "The magnetic order is undecided, since the lowest states are too close to rank with confidence."]}, "run_times": {"this_property": ["r²SCAN single point (10 atoms, 288 k-points, spin-polarised): 39 s on 4 vCPUs (Intel Xeon).", "NumPy and SciPy, dipolar sum over the spin density: 7 s on 4 vCPUs (Intel Xeon).", "r²SCAN single point with force-theorem magnetic anisotropy, continued from the converged state, 2 runs (10 atoms, 288 k-points, spin-polarised): 4.2 min (2,304-point k-mesh for the non-self-consistent bands) and 8.7 min (7,776-point k-mesh for the non-self-consistent bands) on 4 vCPUs (Intel Xeon).", "Together these used 55 vCPU-minutes."]}}